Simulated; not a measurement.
{"formula": "Sc3PdAl3Si2", "space_group": "P-62m", "property": "plasma frequency and Fermi velocity", "method": {"name": "r²SCAN", "program": "The DFT code and BoltzTraP2 26.3.1", "known_error": "In our tests on 28 metals, its plasma frequencies missed the measured ones by 13% in the median and were mostly too high, most of all in the magnets Fe and FeSn, at 1.7 and 2.6 times the measured."}, "notes": ["BoltzTraP2 interpolated the bands from 126 irreducible k-points. The sums over the Fermi surface are at 300 K, without spin–orbit coupling. The plasma frequency is Drude's, unscreened. All electrons are taken to have one mean free path λ, which isn't calculated. Correlations that make electrons heavier are left out."], "structure": {"cell": {"a": 6.61, "c": 4.059}, "sites": [["Sc", "3f", 0.4208, 0, 0], ["Pd", "1a", 0, 0, 0], ["Al", "3g", 0.7569, 0, 0.5], ["Si", "2d", "1/3", "2/3", 0.5]], "relaxed_in": "r²SCAN", "starting_structure": "a calculated one from the Open Quantum Materials Database"}, "values": {"plasma_frequency_eV": 3.09, "rms_fermi_velocity_1e5_m_per_s": 3.92, "resistivity_times_mean_free_path_1e-16_ohm_m2": 21.6, "lowest_plasma_frequency_eV": 2.61, "highest_plasma_frequency_eV": 3.31, "resistivity_times_mean_free_path_along_best_axis_1e-16_ohm_m2": 19.3, "resistivity_times_mean_free_path_along_worst_axis_1e-16_ohm_m2": 28.5}, "ground_state": {"method": "r²SCAN", "program": "dft", "energy_above_hull_meV_per_atom": 0, "magnetic_order": "none"}, "notes_on_the_results": {"notes": ["The plasma frequency is 3.31 eV in the ab plane and 2.61 along c, with a root mean square of 3.09. On their own k-mesh, these sums have 0.41 states per eV and atom at the Fermi level.", "The resistivity times λ is 19.3 × 10⁻¹⁶ Ω m² in the ab plane and 28.5 along c, with a harmonic mean of 21.6."]}, "run_times": {"this_property": ["r²SCAN single point with band energies, 2 runs (9 atoms, 360 k-points): 29 s (bands at 56 k-points) and 41 s (bands at 126 k-points) on 4 vCPUs (AMD EPYC).", "r²SCAN single point with band energies (9 atoms, 360 k-points, bands at 320 k-points): 20 s on 16 vCPUs (AMD EPYC).", "BoltzTraP2, band interpolation and Boltzmann transport, 2 runs (9 atoms, 5 bands): 3 s (56 irreducible k-points) and 5 s (126 irreducible k-points) on 4 vCPUs (Intel Xeon).", "Together these used 11 vCPU-minutes."]}}